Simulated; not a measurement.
{"series": "Wet etching of Ga(OH)₂(H₂O)–PH₂, with 3 further water molecules", "what_changes": "the etchant", "about": "These values are gathered from the members' own records, and the series may have further members that aren't given here. A pair of members is compared in the methods that have both. The methods disagree on it if two put it in opposite orders, each by more than any stated margin, and it's otherwise too close to tell if one is within that margin. Signs are counted likewise. A percentage is null where the mean size is within the margin. Agreement between methods doesn't show that they're right.", "quantities": [{"quantity": "the free-energy barrier at 25 °C, in kJ/mol, as the largest rise from the separate reactants, their complex or an intermediate", "methods_and_checks": ["Each cluster is a free molecule, whose name gives the bond that breaks after a dash, or as atoms 1 and 2 of its SMILES, and one step's rate isn't a film's etch rate. The functionals' values are def2-TZVPD single points by PySCF 2.15.1, in SMD water unless another continuum is named, on B3LYP-D4's structures, which a learned potential proposed, and with B3LYP-D4's vibrations. Any CCSD(T) is Psi4 1.11's DLPNO, with MP2's correction to the basis limit and ωB97M-V's solvation. The separate reactants are the cluster alone, and the etchant with its waters, each at 1 mol/L but for water, which is pure. Every method's barrier is along the path whose top is the lowest found by ωB97M-V, though it may start from a minimum beside that path, and every method's highest free energy is on that same path, which needn't be the lowest by the other methods. These calculations missed their check against measurements. ωB97M-V's barriers are 13 kJ/mol (17%) off on average for molecules in water, and order 49 of 53 clearly different pairs rightly, but its differences are about as far off as the measured ones are large. Against films' etch rates it's 27 kJ/mol (30%) off for Si, Ge and their compounds, and 44 (54%) too low for metals' oxides. It orders only 24 of 35 clear pairs of films rightly, and wrongly makes nitride faster than silica in dilute HF, and Ge slower than Si in H₂O₂.", "A metal starts with at most four neighbours here, fewer than it has in many solids, and so may react far more easily than its film. Its levels include its uptake of water, which is taken to be fast, so they aren't like for like with a nonmetal's. It can take up only the case's own few waters, which it shares with any second metal, so it may still have too few.", {"for": ["OH⁻", "H₃O⁺ (hydrolysis)", "water, helped by NH₃"], "about": "Water's own path also runs in such a bath, so a barrier above water's doesn't mean that this etchant slows the step."}, {"for": ["HCl", "HBr", "H₂O₂ with H₃O⁺, as an oxidant"], "about": "The etchant's parts start together, and the cost of bringing them together from a dilute bath is left out."}, {"for": ["H₂O₂, as an oxidant", "HO₂⁻, as an oxidant", "H₂O₂ with H₃O⁺, as an oxidant"], "about": "In our oxidations by peroxides, ωB97M-V is on average 14 kJ/mol (about 12% of the barrier) above CCSD(T) at 100 highest saddles whose O–O is over 1.7 Å, by up to 49, but on average level with it at 292 shorter ones. So a barrier with a long O–O is probably too high, and its choice between two mechanisms with unlike O–O lengths is unreliable."}, {"for": ["H₂O₂, as an oxidant", "HO₂⁻, as an oxidant", "H₂O₂ with H₃O⁺, as an oxidant", "Cl₂, as an oxidant", "Br₂, as an oxidant"], "about": "The products' complex is the lowest oxidised form that was found, which may lie further steps beyond the last saddle."}], "members": [{"member": "water", "note": "Hydrolysis.", "ωB97M-V": 71.9, "PBE0-D3(BJ)": 58.0, "r²SCAN-D4": 55.0, "LC-ωPBE-D3(BJ)": 56.9, "ωB97M-V in C-PCM": 74.9}, {"member": "OH⁻", "note": "Hydrolysis.", "ωB97M-V": 89.1, "PBE0-D3(BJ)": 89.0, "r²SCAN-D4": 87.4, "LC-ωPBE-D3(BJ)": 93.6, "CCSD(T)": 95.0, "ωB97M-V in C-PCM": 89.1}, {"member": "H₃O⁺ (hydrolysis)", "note": "Hydrolysis.", "ωB97M-V": 67.5, "PBE0-D3(BJ)": 54.7, "r²SCAN-D4": 51.8, "LC-ωPBE-D3(BJ)": 51.1, "CCSD(T)": 67.1, "ωB97M-V in C-PCM": 66.0}, {"member": "HF", "note": "Direct.", "ωB97M-V": 75.3, "r²SCAN-D4": 63.1, "LC-ωPBE-D3(BJ)": 60.4, "CCSD(T)": 75.0}, {"member": "HF₂⁻", "note": "Binding first.", "ωB97M-V": 79.6, "PBE0-D3(BJ)": 66.9, "r²SCAN-D4": 64.7, "LC-ωPBE-D3(BJ)": 60.5, "ωB97M-V in C-PCM": 85.6}, {"member": "H₃PO₄", "note": "Binding first.", "ωB97M-V": 68.9, "PBE0-D3(BJ)": 62.3, "r²SCAN-D4": 52.9, "LC-ωPBE-D3(BJ)": 56.6, "ωB97M-V in C-PCM": 72.7}, {"member": "HCl", "note": "Binding first. Its zero leaves out the coming together of Cl⁻ and H₃O⁺ from a dilute bath, whose free energy is +22 kJ/mol by ωB97M-V at 1 mol/L, from three waters round each. Its record lists a doubt.", "ωB97M-V": 73.6, "PBE0-D3(BJ)": 60.9, "r²SCAN-D4": 55.9, "LC-ωPBE-D3(BJ)": 61.2, "CCSD(T)": 74.4, "ωB97M-V in C-PCM": 72.7}, {"member": "HBr", "note": "Binding first. Its zero leaves out the coming together of Br⁻ and H₃O⁺ from a dilute bath, whose free energy is +25 kJ/mol by ωB97M-V at 1 mol/L, from three waters round each. Its record lists a doubt.", "ωB97M-V": 73.4, "PBE0-D3(BJ)": 60.7, "r²SCAN-D4": 55.5, "LC-ωPBE-D3(BJ)": 61.0, "CCSD(T)": 74.2, "ωB97M-V in C-PCM": 72.3}, {"member": "water, helped by NH₃", "note": "Hydrolysis.", "ωB97M-V": 79.5, "PBE0-D3(BJ)": 74.1, "r²SCAN-D4": 71.4, "LC-ωPBE-D3(BJ)": 66.5, "ωB97M-V in C-PCM": 90.3}, {"member": "acetic acid", "note": "Binding first.", "ωB97M-V": 73.6, "PBE0-D3(BJ)": 59.9, "r²SCAN-D4": 56.5, "LC-ωPBE-D3(BJ)": 58.0, "ωB97M-V in C-PCM": 72.7}, {"member": "H₂O₂, as an oxidant", "note": "Oxidation in several steps.", "ωB97M-V": 101.6, "PBE0-D3(BJ)": 97.0, "r²SCAN-D4": 63.4, "LC-ωPBE-D3(BJ)": 120.8, "CCSD(T)": 83.9, "ωB97M-V in C-PCM": 99.0}, {"member": "HO₂⁻, as an oxidant", "note": "Oxidation in several steps.", "ωB97M-V": 112.1, "PBE0-D3(BJ)": 94.6, "r²SCAN-D4": 63.9, "LC-ωPBE-D3(BJ)": 129.0, "ωB97M-V in C-PCM": 122.6}, {"member": "H₂O₂ with H₃O⁺, as an oxidant", "note": "Oxidation in several steps. Its zero leaves out the coming together of H₂O₂ and H₃O⁺ from a dilute bath, whose free energy is +17 kJ/mol by ωB97M-V at 1 mol/L, from three waters round each.", "ωB97M-V": 100.1, "PBE0-D3(BJ)": 88.3, "r²SCAN-D4": 45.4, "LC-ωPBE-D3(BJ)": 117.2, "ωB97M-V in C-PCM": 97.4}, {"member": "Cl₂, as an oxidant", "note": "Oxidation in several steps. Its record lists a doubt.", "ωB97M-V": 0.5, "PBE0-D3(BJ)": 4.7, "LC-ωPBE-D3(BJ)": 6.4, "ωB97M-V in C-PCM": 1.1}, {"member": "Br₂, as an oxidant", "note": "Oxidation in several steps. Its record lists a doubt.", "ωB97M-V": 10.1, "PBE0-D3(BJ)": 7.6, "r²SCAN-D4": 7.9, "LC-ωPBE-D3(BJ)": 9.6, "ωB97M-V in C-PCM": 8.1}]}, {"quantity": "the path's highest free energy above the separate reactants at 25 °C, in kJ/mol", "methods_and_checks": ["Each cluster is a free molecule, whose name gives the bond that breaks after a dash, or as atoms 1 and 2 of its SMILES, and one step's rate isn't a film's etch rate. The functionals' values are def2-TZVPD single points by PySCF 2.15.1, in SMD water unless another continuum is named, on B3LYP-D4's structures, which a learned potential proposed, and with B3LYP-D4's vibrations. Any CCSD(T) is Psi4 1.11's DLPNO, with MP2's correction to the basis limit and ωB97M-V's solvation. The separate reactants are the cluster alone, and the etchant with its waters, each at 1 mol/L but for water, which is pure. Every method's barrier is along the path whose top is the lowest found by ωB97M-V, though it may start from a minimum beside that path, and every method's highest free energy is on that same path, which needn't be the lowest by the other methods. These calculations missed their check against measurements. ωB97M-V's barriers are 13 kJ/mol (17%) off on average for molecules in water, and order 49 of 53 clearly different pairs rightly, but its differences are about as far off as the measured ones are large. Against films' etch rates it's 27 kJ/mol (30%) off for Si, Ge and their compounds, and 44 (54%) too low for metals' oxides. It orders only 24 of 35 clear pairs of films rightly, and wrongly makes nitride faster than silica in dilute HF, and Ge slower than Si in H₂O₂.", "A metal starts with at most four neighbours here, fewer than it has in many solids, and so may react far more easily than its film. Its levels include its uptake of water, which is taken to be fast, so they aren't like for like with a nonmetal's. It can take up only the case's own few waters, which it shares with any second metal, so it may still have too few.", {"for": ["OH⁻", "H₃O⁺ (hydrolysis)", "water, helped by NH₃"], "about": "Water's own path also runs in such a bath, so a barrier above water's doesn't mean that this etchant slows the step."}, {"for": ["HCl", "HBr", "H₂O₂ with H₃O⁺, as an oxidant"], "about": "The etchant's parts start together, and the cost of bringing them together from a dilute bath is left out."}, {"for": ["H₂O₂, as an oxidant", "HO₂⁻, as an oxidant", "H₂O₂ with H₃O⁺, as an oxidant"], "about": "In our oxidations by peroxides, ωB97M-V is on average 14 kJ/mol (about 12% of the barrier) above CCSD(T) at 100 highest saddles whose O–O is over 1.7 Å, by up to 49, but on average level with it at 292 shorter ones. So a barrier with a long O–O is probably too high, and its choice between two mechanisms with unlike O–O lengths is unreliable."}, {"for": ["H₂O₂, as an oxidant", "HO₂⁻, as an oxidant", "H₂O₂ with H₃O⁺, as an oxidant", "Cl₂, as an oxidant", "Br₂, as an oxidant"], "about": "The products' complex is the lowest oxidised form that was found, which may lie further steps beyond the last saddle."}], "members": [{"member": "water", "ωB97M-V": 66.6, "PBE0-D3(BJ)": 44.8, "r²SCAN-D4": 38.2, "LC-ωPBE-D3(BJ)": 51.8, "CCSD(T)": 72.2, "ωB97M-V in C-PCM": 59.1}, {"member": "OH⁻", "ωB97M-V": 37.4, "PBE0-D3(BJ)": 35.9, "r²SCAN-D4": 29.8, "LC-ωPBE-D3(BJ)": 46.6, "CCSD(T)": 42.9, "ωB97M-V in C-PCM": 18.6}, {"member": "H₃O⁺ (hydrolysis)", "ωB97M-V": 53.6, "PBE0-D3(BJ)": 34.6, "r²SCAN-D4": 31.9, "LC-ωPBE-D3(BJ)": 41.1, "CCSD(T)": 57.5, "ωB97M-V in C-PCM": 44.6}, {"member": "HF", "ωB97M-V": 43.5, "r²SCAN-D4": 24.6, "LC-ωPBE-D3(BJ)": 28.3, "CCSD(T)": 48.4}, {"member": "HF₂⁻", "ωB97M-V": 44.9, "PBE0-D3(BJ)": 30.9, "r²SCAN-D4": 20.6, "LC-ωPBE-D3(BJ)": 38.7, "ωB97M-V in C-PCM": 33.1}, {"member": "H₃PO₄", "ωB97M-V": 29.9, "PBE0-D3(BJ)": 13.9, "r²SCAN-D4": 3.5, "LC-ωPBE-D3(BJ)": 16.5, "ωB97M-V in C-PCM": 23.0}, {"member": "HCl", "ωB97M-V": 18.7, "PBE0-D3(BJ)": 1.0, "r²SCAN-D4": 1.0, "LC-ωPBE-D3(BJ)": 4.8, "CCSD(T)": 18.2, "ωB97M-V in C-PCM": 3.8}, {"member": "HBr", "ωB97M-V": 25.9, "PBE0-D3(BJ)": 6.6, "r²SCAN-D4": 6.3, "LC-ωPBE-D3(BJ)": 11.5, "CCSD(T)": 25.1, "ωB97M-V in C-PCM": 12.1}, {"member": "water, helped by NH₃", "ωB97M-V": 57.5, "PBE0-D3(BJ)": 41.6, "r²SCAN-D4": 35.5, "LC-ωPBE-D3(BJ)": 41.9, "ωB97M-V in C-PCM": 54.1}, {"member": "acetic acid", "ωB97M-V": 51.8, "PBE0-D3(BJ)": 32.5, "r²SCAN-D4": 27.4, "LC-ωPBE-D3(BJ)": 36.9, "ωB97M-V in C-PCM": 45.4}, {"member": "H₂O₂, as an oxidant", "ωB97M-V": 96.0, "PBE0-D3(BJ)": 80.3, "r²SCAN-D4": 43.5, "LC-ωPBE-D3(BJ)": 114.1, "CCSD(T)": 83.9, "ωB97M-V in C-PCM": 83.0}, {"member": "HO₂⁻, as an oxidant", "ωB97M-V": 74.5, "PBE0-D3(BJ)": 50.9, "r²SCAN-D4": 17.0, "LC-ωPBE-D3(BJ)": 93.4, "ωB97M-V in C-PCM": 63.0}, {"member": "H₂O₂ with H₃O⁺, as an oxidant", "ωB97M-V": 73.7, "PBE0-D3(BJ)": 51.7, "r²SCAN-D4": 8.7, "LC-ωPBE-D3(BJ)": 92.4, "ωB97M-V in C-PCM": 58.4}, {"member": "Cl₂, as an oxidant", "ωB97M-V": 0.5, "PBE0-D3(BJ)": -4.0, "r²SCAN-D4": 2.9, "LC-ωPBE-D3(BJ)": -6.4, "ωB97M-V in C-PCM": -10.1}, {"member": "Br₂, as an oxidant", "ωB97M-V": 10.1, "PBE0-D3(BJ)": 1.1, "r²SCAN-D4": -0.1, "LC-ωPBE-D3(BJ)": 7.9, "ωB97M-V in C-PCM": -0.5}]}, {"quantity": "the free energy of the whole reaction with the neutral reagent, between separate molecules with no explicit water at 25 °C, in kJ/mol", "methods_and_checks": ["Each cluster is a free molecule, whose name gives the bond that breaks after a dash, or as atoms 1 and 2 of its SMILES, and one step's rate isn't a film's etch rate. The functionals' values are def2-TZVPD single points by PySCF 2.15.1, in SMD water unless another continuum is named, on B3LYP-D4's structures, which a learned potential proposed, and with B3LYP-D4's vibrations. Any CCSD(T) is Psi4 1.11's DLPNO, with MP2's correction to the basis limit and ωB97M-V's solvation. The separate reactants are the cluster alone, and the etchant with its waters, each at 1 mol/L but for water, which is pure.", "Against eight measured equilibria, ωB97M-V's net reactions are 28 kJ/mol (109%) too favourable for the four in which HF replaces a borate's OH, and 6 (47%) off on average for the rest.", {"for": ["HF"], "about": "Against the NBS tables (Wagman et al., J. Phys. Chem. Ref. Data 11, Suppl. 2, 1982), ωB97M-V in SMD hydrates a lone HF 14 kJ/mol (43%) too weakly, and a water 4 kJ/mol (16%) too strongly, which by itself makes the side with HF too high."}], "members": [{"member": "water", "ωB97M-V": -19.5, "PBE0-D3(BJ)": -9.1, "r²SCAN-D4": -17.5, "LC-ωPBE-D3(BJ)": -17.4, "CCSD(T)": -17.9, "ωB97M-V in C-PCM": -21.0}, {"member": "HF", "ωB97M-V": -60.4, "PBE0-D3(BJ)": -49.2, "r²SCAN-D4": -60.1, "LC-ωPBE-D3(BJ)": -59.2, "CCSD(T)": -55.8, "ωB97M-V in C-PCM": -59.9}, {"member": "H₃PO₄", "ωB97M-V": -54.9, "PBE0-D3(BJ)": -47.9, "r²SCAN-D4": -54.7, "LC-ωPBE-D3(BJ)": -55.5, "CCSD(T)": -52.4, "ωB97M-V in C-PCM": -61.3}, {"member": "HCl", "ωB97M-V": -83.5, "PBE0-D3(BJ)": -77.4, "r²SCAN-D4": -81.9, "LC-ωPBE-D3(BJ)": -80.5, "CCSD(T)": -80.8, "ωB97M-V in C-PCM": -82.6}, {"member": "HBr", "ωB97M-V": -91.3, "PBE0-D3(BJ)": -86.5, "r²SCAN-D4": -89.6, "LC-ωPBE-D3(BJ)": -88.6, "CCSD(T)": -88.2, "ωB97M-V in C-PCM": -90.8}, {"member": "acetic acid", "ωB97M-V": -33.5, "PBE0-D3(BJ)": -27.3, "r²SCAN-D4": -35.8, "LC-ωPBE-D3(BJ)": -32.8, "CCSD(T)": -29.0, "ωB97M-V in C-PCM": -39.4}, {"member": "H₂O₂, as an oxidant", "ωB97M-V": -337.3, "PBE0-D3(BJ)": -322.6, "r²SCAN-D4": -328.5, "LC-ωPBE-D3(BJ)": -336.5, "CCSD(T)": -344.1, "ωB97M-V in C-PCM": -336.1}, {"member": "Cl₂, as an oxidant", "ωB97M-V": -270.4, "PBE0-D3(BJ)": -262.8, "r²SCAN-D4": -268.2, "LC-ωPBE-D3(BJ)": -271.1, "CCSD(T)": -267.2, "ωB97M-V in C-PCM": -268.5}, {"member": "Br₂, as an oxidant", "ωB97M-V": -206.9, "PBE0-D3(BJ)": -201.0, "r²SCAN-D4": -204.6, "LC-ωPBE-D3(BJ)": -206.8, "CCSD(T)": -200.7, "ωB97M-V in C-PCM": -205.3}], "agreement": {"margin": 4.0, "all methods": {"on_each_member's_sign": {"agree": 9, "disagree": 0}, "on_each_pair's_order": {"agree": 35, "disagree": 0, "too_close_to_tell": 1}}, "PBE0-D3(BJ) against ωB97M-V": {"on_each_member's_sign": {"agree": 9, "disagree": 0}, "on_each_pair's_order": {"agree": 35, "disagree": 0, "too_close_to_tell": 1}, "mean_difference": 8.21, "mean_absolute_difference_as_percent_of_the_mean_size": 6.4, "mean_absolute_difference_in_changes_between_members_as_percent_of_their_mean_size": 2.8}, "r²SCAN-D4 against ωB97M-V": {"on_each_member's_sign": {"agree": 9, "disagree": 0}, "on_each_pair's_order": {"agree": 36, "disagree": 0}, "mean_difference": 1.87, "mean_absolute_difference_as_percent_of_the_mean_size": 1.8, "mean_absolute_difference_in_changes_between_members_as_percent_of_their_mean_size": 2.4}, "LC-ωPBE-D3(BJ) against ωB97M-V": {"on_each_member's_sign": {"agree": 9, "disagree": 0}, "on_each_pair's_order": {"agree": 35, "disagree": 0, "too_close_to_tell": 1}, "mean_difference": 1.03, "mean_absolute_difference_as_percent_of_the_mean_size": 1.0, "mean_absolute_difference_in_changes_between_members_as_percent_of_their_mean_size": 1.3}, "CCSD(T) against ωB97M-V": {"on_each_member's_sign": {"agree": 9, "disagree": 0}, "on_each_pair's_order": {"agree": 35, "disagree": 0, "too_close_to_tell": 1}, "mean_difference": 2.4, "mean_absolute_difference_as_percent_of_the_mean_size": 3.0, "mean_absolute_difference_in_changes_between_members_as_percent_of_their_mean_size": 2.8}, "ωB97M-V in C-PCM against ωB97M-V": {"on_each_member's_sign": {"agree": 9, "disagree": 0}, "on_each_pair's_order": {"agree": 35, "disagree": 0, "too_close_to_tell": 1}, "mean_difference": -0.8, "mean_absolute_difference_as_percent_of_the_mean_size": 1.8, "mean_absolute_difference_in_changes_between_members_as_percent_of_their_mean_size": 2.7}}}]}